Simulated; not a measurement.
{"formula": "NaGa(NH2)4", "space_group": "P2_1/c", "property": "orbital make-up of the electronic states", "method": {"name": "r²SCAN+rVV10, with Löwdin's projections of the states", "program": "our DFT code", "known_error": "In our tests on 61 crystals, our DFT code and VASP agreed within 0.05 eV on a centre and 1 point on a share nine times in ten, but another choice of orbitals often changes a share by 10 to 60% of itself, and typically moves a centre by 0.1 eV, or by 0.3 for an early metal's d and 0.7 for a metal's p."}, "notes": ["Our DFT code projects the states on free atoms' orbitals, made orthogonal by Löwdin's method, and our own script averages over energy, so counts and shares are approximate.", "A shell's centre is the mean energy of the middle 80% of its filled states, over all its element's atoms, and its marks are the means around their 10% and 90% points. Its count includes its share of the bonds, so a formally empty shell has one too.", "What a shell has below the lowest energy that is counted, as in the 2s bands of N, O and F, is left out, so its count can be short.", "Energies are from the valence-band top, and states are counted down to −12 eV, or −17 for Ga 4s. A shell may have gaps between its marks, so its centre is a mean and needn't be a level. Weight in a distant band can pull a mark far out, and the centre too.", "The shares of the highest filled and the lowest empty state are means over any states that are degenerate with them. Those within 0.3 eV can differ, since a flatter band nearby can outweigh that state.", "The remaining notes are on the crystal's structure and ground state.", "The gap in r²SCAN+rVV10 is typically 20 to 30% too narrow, by our tests."], "caution": "Some of these results are doubtful; see the notes after them.", "values": {"filled_shells": {"Ga 4s": {"electrons_per_atom": 0.8, "centre_eV": -7.11, "lower_mark_eV": -16.0, "upper_mark_eV": -4.8}, "Ga 4p": {"electrons_per_atom": 1.0, "centre_eV": -2.87, "lower_mark_eV": -5.3, "upper_mark_eV": -1.0}, "N 2p": {"electrons_per_atom": 4.4, "centre_eV": -3.03, "lower_mark_eV": -6.1, "upper_mark_eV": -0.2}, "H 1s": {"electrons_per_atom": 0.4, "centre_eV": -5.52, "lower_mark_eV": -6.4, "upper_mark_eV": -2.9}}, "shares_within_0.3_eV_of_the_valence_band_top_percent": {"N 2p": 94, "Ga 4p": 1, "H 1s": 1, "the rest": 5}, "shares_within_0.3_eV_of_the_conduction_band_bottom_percent": {"H 1s": 24, "Ga 4s": 4, "N 2p": 4, "Ga 4p": 2, "the rest": 66}, "shares_of_the_highest_filled_state_percent": {"N 2p": 95, "the rest": 4}, "shares_of_the_lowest_empty_state_percent": {"H 1s": 24, "Ga 4s": 4, "N 2p": 2, "Ga 4p": 1, "the rest": 69}}, "structure": {"cell": {"a": 7.211, "b": 5.69, "c": 13.078, "beta": 94.91}, "sites": [["Na", "4e", 0.1888, 0.3241, 0.1725], ["Ga", "4e", 0.2776, 0.6597, 0.3568], ["N", "4e", 0.0834, 0.7581, 0.4402], ["N", "4e", 0.2294, 0.7456, 0.2154], ["N", "4e", 0.2508, 0.177, 0.8555], ["N", "4e", 0.5266, 0.7521, 0.403], ["H", "4e", 0.1117, 0.5757, 0.9657], ["H", "4e", 0.0967, 0.6602, 0.5056], ["H", "4e", 0.191, 0.2366, 0.918], ["H", "4e", 0.0984, 0.6931, 0.6962], ["H", "4e", 0.3181, 0.8692, 0.1918], ["H", "4e", 0.3718, 0.2681, 0.8535], ["H", "4e", 0.53, 0.5729, 0.92], ["H", "4e", 0.4361, 0.1734, 0.0283]], "relaxed_in": "r²SCAN+rVV10", "starting_structure": "a calculated one from the Materials Project"}, "ground_state": {"method": "r²SCAN+rVV10", "program": "our DFT code", "energy_above_hull_meV_per_atom": 1, "magnetic_order": "none"}, "notes_on_the_results": {"notes": ["The rest of the states lies in shells that aren't named, such as most elements' outer s, or in no orbital, as between the atoms. At the conduction-band bottom it is so large that the named shells are a poor description. Most metals' empty p shells aren't projected on, so their neighbours' counts and shares take in part of that weight.", "The remaining notes are on the crystal's structure and ground state.", "The crystal's relaxation moved far from the starting structure."]}, "run_times": {"this_property": ["Our DFT code, r²SCAN+rVV10 single point with density of states (56 atoms, 60 k-points, 400-point k-mesh for the density of states): 78 s on 16 vCPUs (AMD EPYC)."]}}